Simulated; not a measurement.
{"formula": "FeTe3O7Br", "space_group": "P2_1/c", "property": "refractive index and optical absorption", "method": {"name": "r²SCAN+U by independent particles, moved to HSE06's gap, without excitons, local fields, phonons or spin–orbit coupling", "program": "dft", "known_error": "We have no test on magnets, and in our tests on 54 other crystals with direct gaps over 1.2 eV, it missed the refractive index measured below the gap by 3% on average."}, "notes": ["In a magnet one shift for all transitions is crude, and those within an ion's own shell, which colour many such crystals, are missing. If p, d or f levels of Te form a band edge, spin–orbit coupling mixes them, which can brighten a weak or forbidden transition, though not one that parity forbids.", "Spin–orbit coupling, which is left out, narrows the band gap by an estimated 0.05 eV, and may move the onsets by as much.", "The onsets share the error of HSE06's gap. In our tests on 44 magnetic insulators of 3d metals, HSE06 missed the measured gap, mostly an edge of absorption, by 0.7 eV on average, and was usually too wide.", "Coordinates of k are in the reciprocal axes of the conventional cell.", "The remaining notes are on the crystal's structure and ground state.", "In our tests on oxides, the gap in r²SCAN with a U missed measured ones by 0.5 eV on average, and was about as often too wide as too narrow.", "r²SCAN+U can choose the wrong magnetic order, or give one to a crystal that really has none."], "values": {"refractive_index_at_long_wavelengths": 2.11, "electronic_permittivity": 4.44, "refractive_index_at_589_nm": 2.21, "refractive_index_at_589_nm_by_polarisation": {"at 23° from a": 2.12, "along b": 2.22, "at 43° from c": 2.28}, "birefringence_at_long_wavelengths": 0.137, "birefringence_at_589_nm": 0.162, "abbe_number": 14, "onset_of_direct_absorption_at_1_per_μm_eV": 3.0, "onset_above_band_gap_eV": 0.18, "onset_of_direct_absorption_at_10_per_μm_eV": 3.75, "direct_absorption_at_589_nm_per_μm": 0, "efficiency_of_an_ideal_solar_cell_0.5_μm_thick_by_direct_absorption_percent": 4.8}, "structure": {"cell": {"a": 11.202, "b": 7.407, "c": 10.975, "beta": 109.83}, "sites": [["Fe", "4e", 0.1136, 0.1291, 0.0883], ["Te", "4e", 0.0965, 0.0096, 0.7668], ["Te", "4e", 0.2325, 0.0261, 0.4326], ["Te", "4e", 0.3659, 0.6016, 0.5722], ["Br", "4e", 0.4936, 0.2149, 0.622], ["O", "4e", 0.0384, 0.0103, 0.911], ["O", "4e", 0.0875, 0.6069, 0.834], ["O", "4e", 0.1278, 0.2394, 0.2607], ["O", "4e", 0.1465, 0.1427, 0.5298], ["O", "4e", 0.2624, 0.503, 0.6585], ["O", "4e", 0.2752, 0.5039, 0.4064], ["O", "4e", 0.2758, 0.6721, 0.0577]], "relaxed_in": "r²SCAN+U (U = 2.5 eV on Fe)", "starting_structure": "a calculated one from the Materials Project"}, "ground_state": {"method": "r²SCAN+U", "program": "dft", "energy_above_hull_meV_per_atom": 0, "magnetic_order": "antiferromagnetic"}, "notes_on_the_results": {"notes": ["Every transition is moved up by 0.71 eV, which makes the least direct gap 2.82 eV, as in HSE06. That is also its band gap, to within 0.02 eV.", "The transition across r²SCAN+U's least direct gap, at the zone-boundary point k = (0.5, 0, 0), is forbidden or nearly so: its Kane energy 2|p|²/m is under 0.01 eV. The first transition at that point whose mean Kane energy is 1 eV or more lies 1.57 eV higher.", "The polarisations' onsets lie close together: their spread, from where one reaches 1 per μm to where all do, is 0.08 eV.", "Up to 10 eV, the mean ε₂, smoothed by 0.1 eV, has a peak of 6.3 at 5.6 eV.", "Sunlight (AM1.5G) offers 3.0 mA/cm² above the band gap of 2.81 eV, of which a film 500 nm thick on a mirror, with no reflection at its front, absorbs 2.1. With only the radiative loss of a perfect absorber with that gap, a film's efficiency would be 4.8%."]}, "run_times": {"this_property": ["HSE06 single point with band energies (48 atoms, 9 k-points, bands at 7 k-points, spin-polarised): 2.2 min on 32 vCPUs (Intel Xeon).", "r²SCAN+U single point with independent-particle optics (48 atoms, 48 k-points, 415 bands, k·p interpolation between the k-points, spin-polarised): 11 min on 16 vCPUs (Intel Xeon).", "r²SCAN+U single point with independent-particle optics (48 atoms, 48 k-points, 1 k-point for the optics, 93 empty bands, spin-polarised): 4.6 min on 16 vCPUs (Intel Xeon).", "Together these used 5.4 vCPU-hours."]}}